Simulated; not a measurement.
{"formula": "KAuThTe3", "space_group": "Cmcm", "property": "orbital make-up of the electronic states", "method": {"name": "r²SCAN+rVV10, with Löwdin's projections of the states", "program": "our DFT code", "known_error": "In our tests on 61 crystals, our DFT code and VASP agreed within 0.05 eV on a centre and 1 point on a share nine times in ten, but another choice of orbitals often changes a share by 10 to 60% of itself, and typically moves a centre by 0.1 eV, or by 0.3 for an early metal's d and 0.7 for a metal's p."}, "notes": ["Our DFT code projects the states on free atoms' orbitals, made orthogonal by Löwdin's method, and our own script averages over energy, so counts and shares are approximate.", "A shell's centre is the mean energy of the middle 80% of its filled states, over all its element's atoms, and its marks are the means around their 10% and 90% points. Its count includes its share of the bonds, so a formally empty shell has one too.", "Energies are from the valence-band top, and states are counted down to −12 eV, or −17 for K 3p, Th 6d, Te 5s and Te 5p. A shell may have gaps between its marks, so its centre is a mean and needn't be a level. Weight in a distant band can pull a mark far out, and the centre too.", "The shares of the highest filled and the lowest empty state are means over any states that are degenerate with them. Those within 0.3 eV can differ, since a flatter band nearby can outweigh that state.", "In reality the 5f states of Th are much changed by spin–orbit coupling and by correlation, which are left out, so their figures are only a rough guide.", "The rest of the states lies in shells that aren't named, such as most elements' outer s, or in no orbital, as between the atoms. Most metals' empty p shells aren't projected on, so their neighbours' counts and shares take in part of that weight.", "The d shell of Th is wide enough to take in part of the neighbours' states, so its weight in the filled states can be too high.", "The f shell of Th is empty in the free atom, so its count is mixed in from other states, and its weight in the filled states depends much on the projection.", "r²SCAN puts the empty f levels of Th too low, so their share of the lowest empty states can be too high.", "The remaining notes are on the crystal's structure and ground state.", "The gap in r²SCAN+rVV10 is typically 20 to 30% too narrow, by our tests.", "With spin–orbit coupling a gap in r²SCAN+rVV10 is usually too narrow, so it needn't be nearer the real one than the gap without."], "structure": {"cell": {"a": 4.441, "b": 15.489, "c": 11.51}, "sites": [["K", "4c", 0, 0.2434, 0.25], ["Au", "4c", 0, 0.5321, 0.25], ["Th", "4a", 0, 0, 0], ["Te", "4c", 0, 0.9201, 0.25], ["Te", "8f", 0, 0.3625, 0.5561]], "relaxed_in": "r²SCAN+rVV10", "starting_structure": "a calculated one from the Alexandria database"}, "values": {"filled_shells": {"K 3p": {"electrons_per_atom": 6.0, "centre_eV": -14.18, "lower_mark_eV": -14.2, "upper_mark_eV": -14.1}, "Au 5d": {"electrons_per_atom": 9.7, "centre_eV": -4.03, "lower_mark_eV": -4.7, "upper_mark_eV": -1.8}, "Th 6d": {"electrons_per_atom": 2.5, "centre_eV": null, "lower_mark_eV": null, "upper_mark_eV": -1.2}, "Th 5f": {"electrons_per_atom": 0.6, "centre_eV": -1.31, "lower_mark_eV": -4.3, "upper_mark_eV": -0.5}, "Te 5s": {"electrons_per_atom": 1.7, "centre_eV": -10.8, "lower_mark_eV": -11.3, "upper_mark_eV": -8.3}, "Te 5p": {"electrons_per_atom": 4.6, "centre_eV": -2.26, "lower_mark_eV": -4.5, "upper_mark_eV": -0.7}}, "shares_within_0.3_eV_of_the_valence_band_top_percent": {"Te 5p": 65, "Au 5d": 17, "Th 5f": 12, "Th 6d": 3, "the rest": 2}, "shares_within_0.3_eV_of_the_conduction_band_bottom_percent": {"Th 6d": 70, "Te 5p": 11, "Th 5f": 7, "Au 5d": 1, "Te 5s": 1, "the rest": 10}, "shares_of_the_highest_filled_state_percent": {"Te 5p": 66, "Au 5d": 16, "Th 5f": 16, "the rest": 2}, "shares_of_the_lowest_empty_state_percent": {"Th 6d": 72, "Te 5p": 10, "Au 5d": 2, "Te 5s": 2, "the rest": 14}}, "ground_state": {"method": "r²SCAN+rVV10", "program": "our DFT code", "energy_above_hull_meV_per_atom": 0, "magnetic_order": "none"}, "notes_on_the_results": {"notes": ["Part of Th 6d lies far down, among the s bands, which pull its lower mark down to −9.5 eV, and can pull its centre too, which comes out at −3.16 eV, so neither is given as a value.", "The highest energy at which K 3p holds most of the states is −14.14 eV, and the next band begins 2.35 eV above that.", "These states are calculated without spin–orbit coupling, which would split Au 5d, Te 5p, Th 5f and Th 6d."]}, "run_times": {"this_property": ["Our DFT code, r²SCAN+rVV10 single point with density of states (12 atoms, 108 k-points, 845-point k-mesh for the density of states): 30 s on 16 vCPUs (AMD EPYC)."]}}